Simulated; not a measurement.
{"formula": "Ba3SnP3", "space_group": "P2_1/c", "property": "point defect", "of": {"defect": "S on P's site", "site": ["P", "4e", 0.2574, 0.6972, 0.8749]}, "method": {"name": "DD-RSH-CAM supercell at one k-point, with the atoms held where r²SCAN+rVV10 left them after a search in PBEsol, and corrected for its size", "program": "VASP 6.6.1, with our DFT code for the band gap and the permittivities, and pydefect 0.10.1 for the correction", "known_error": "Seventeen donors' levels were 0.19 eV from measured ones on average, but the six deeper than 0.1 eV were 0.4 off and the worst 1.7."}, "notes": ["VASP then ran DD-RSH-CAM on four of the defect's structures and on the perfect cell, with the atoms held. Those are the states that were stable in r²SCAN or might become so, and the hybrid hasn't tested any other charge. The valence-band top is the perfect cell's highest level, moved by r²SCAN's step from its k-point to the true top, and the gap of 1.5 eV is DD-RSH-CAM's by our DFT code. These values leave out spin–orbit coupling, which hardly changes the ground state's gap. DD-RSH-CAM's share of exact exchange falls from 100% at short range to 11% at long range, which is the inverse of the crystal's electronic permittivity, and is half way between at 0.4 Å.", "The exact exchange is cut off at 7.5 Å, the radius of a sphere of the supercell's volume, but the nearest images lie only 9.5 Å apart. A bond's or an ion's electrons spread over an Å or two, so they partly exchange with their own copies, which lowers the valence band, and can put a level in DD-RSH-CAM too high in the gap by perhaps 0.2 eV."], "caution": "Some of these results are doubtful; see the notes after them.", "values": {"stable_charges": null, "transition_levels": null}, "structure": {"cell": {"a": 8.819, "b": 12.697, "c": 8.625, "beta": 114.23}, "sites": [["Ba", "4e", 0.0001, 0.1648, 0.0088], ["Ba", "4e", 0.2321, 0.5696, 0.2016], ["Ba", "4e", 0.4396, 0.2053, 0.821], ["Sn", "4e", 0.3354, 0.5062, 0.8616], ["P", "4e", 0.1664, 0.1322, 0.433], ["P", "4e", 0.2574, 0.6972, 0.8749], ["P", "4e", 0.3407, 0.0314, 0.0806]], "relaxed_in": "r²SCAN+rVV10", "starting_structure": "a calculated one from the Materials Project"}, "ground_state": {"method": "r²SCAN+rVV10", "program": "our DFT code", "energy_above_hull_meV_per_atom": 0, "magnetic_order": "none"}, "notes_on_the_results": {"notes": ["Charges from +1 to −1 were calculated, in a supercell of 56 atoms whose images lie 9.5 Å apart. There, at one mean-value k-point, away from Γ, VASP relaxed twelve defect structures with PBEsol, and then, with r²SCAN+rVV10, the best at each charge that the defect held. A relaxation stops, often at its first step in the second functional, once it is predicted to gain under 4 meV more in the first or 8 meV in the second, and that gain is counted. One that runs out of steps may have up to 50 meV left. The size correction (after Kumagai and Oba) uses a static permittivity of 21 to 28 by axis. Of three sites it is on the one that is lowest at a charge of +1, by 0.10 and 0.29 eV in PBEsol. Its other charges were started only there, and on another site its levels may differ.", "Its levels in DD-RSH-CAM aren't settled, since the exact exchange reaches too far for a supercell of this shape.", "Counting from the valence-band top, the study from r²SCAN+rVV10's energies, in HSE06's gap of 1.4 eV, has (+1/−1) at 0.90 eV. That puts (+1/−1) 0.48 eV below HSE06's conduction-band bottom.", "These further numbers aren't settled. By DD-RSH-CAM's own states, at +1, 0 and −1, (+1/−1) lies 0.46 eV below the conduction-band bottom, and the metastable (+1/0) lies 0.31 eV below the conduction-band bottom.", "The remaining notes are on the crystal's structure and ground state.", "At its size, the gap in r²SCAN+rVV10 is typically 20 to 40% too narrow, by our tests, and can be under half the real one."]}, "run_times": {"this_property": ["Our DFT code, r²SCAN DFPT permittivity and Born charges with their ground state (28 atoms, 32 k-points, further k-points of its own for the field's response): 4.8 min on 16 vCPUs (AMD EPYC).", "Our DFT code, RPA@r²SCAN dielectric matrix at one q-point with its ground state (28 atoms, 1 k-point, 3,674 empty bands, 100 eV screening cutoff): 3.6 min on 16 vCPUs (AMD EPYC).", "Our DFT code, DD-RSH-CAM single point (28 atoms, 10 k-points): 3.4 min on 32 vCPUs (AMD EPYC).", "Our DFT code, DD-RSH-CAM's screened stand-in single point with band energies (28 atoms, 10 k-points, bands at 6 k-points): 6.6 min on 32 vCPUs (AMD EPYC).", "Our DFT code, r²SCAN single point (28 atoms, 12 k-points): 24 s on 4 vCPUs (AMD EPYC).", "Our DFT code, r²SCAN single point (28 atoms, 48 k-points): 22 s on 16 vCPUs (AMD EPYC).", "Our DFT code, r²SCAN single point with band energies, 3 runs (28 atoms, 12 k-points): from 11 s (bands at 10 k-points) to 31 s (bands at 49 k-points) on 16 vCPUs (AMD EPYC), summing to 57 s.", "Our DFT code, HSE06 single point with band energies (28 atoms, 10 k-points, bands at 6 k-points): 6.3 min on 32 vCPUs (AMD EPYC).", "Our DFT code, r²SCAN single point with band energies (28 atoms, 24 k-points, bands at 4 k-points): 14 s on 16 vCPUs (AMD EPYC).", "Our DFT code, r²SCAN DFPT Γ-point phonons, permittivity and Born charges with their ground state (28 atoms, 32 k-points, further k-points of its own for the field's response): 6.4 min on 16 vCPUs (AMD EPYC).", "pydefect, finite-size charge corrections, 31 runs: 2 to 4 s each on 4 vCPUs, summing to 82 s.", "Its runs, timed or not, include those on the perfect crystal, and the semilocal search for the defect's structures."]}}